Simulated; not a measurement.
{"series": "dissociative adsorption, as the face changes (reaction: Ga(C₂H₅)₃(g) → Ga(C₂H₅)₂* + C₂H₅*; crystal: Ge; cover of the other sites: H)", "what_changes": "the face", "about": "These values are gathered from the members' own records, and the series may have further members that aren't given here. A pair of members is compared in the methods that have both. The methods disagree on it if two put it in opposite orders, each by more than any stated margin, and it's otherwise too close to tell if one is within that margin. Signs are counted likewise. A percentage is null where the mean size is within the margin. Agreement between methods doesn't show that they're right.", "quantities": [{"quantity": "the adsorption energy, in eV", "methods_and_checks": ["Plane-wave PAW DFT on slabs in the DFT code, with no zero-point terms. A learned potential proposed the structures, r²SCAN+rVV10 converged them, and any other method is a single point on those. This sort of step missed our check against measurements. Against 3 measured activation energies of hydrides' and HCl's sticking on Si(001) and Ge(001), with zero-point terms added and the lowest of our mechanisms for each, r²SCAN+rVV10 was off by 0.33 eV on average (98% of their mean size), and too low in each. On the same structures the error was 0.26 eV (77%) in HSE06-D3(BJ), 0.21 eV (62%) in rev-vdW-DF2, 0.19 eV (57%) in RPBE. An apparent activation energy of sticking is only a rough measure of the saddle's energy from the gas. RPBE has no dispersion term, so can put a state that dispersion binds, as it does a large adsorbed molecule, far too high. The methods' agreement is therefore also counted without it. A value “on a cluster” is a hybrid's on the slab, corrected to the named method on a cluster that is cut from it, and so isn't independent of that hybrid's."], "members": [{"member": "(001)-2×1, at the two atoms of one dimer (bare Ge and bare Ge)", "r²SCAN+rVV10": -1.02, "HSE06-D3(BJ)": -1.12, "rev-vdW-DF2": -0.82, "RPBE": 0.37, "ωB97M-V on a cluster": -1.0}, {"member": "(110), at two bonded surface atoms (bare Ge and bare Ge)", "note": "Its own record lists a doubt.", "r²SCAN+rVV10": -0.84, "HSE06-D3(BJ)": -0.94, "rev-vdW-DF2": -0.7, "RPBE": 0.29, "ωB97M-V on a cluster": -0.85}], "agreement": {"margin": 0.03, "all methods but RPBE and ωB97M-V on a cluster": {"on_each_member's_sign": {"agree": 2, "disagree": 0}, "on_each_pair's_order": {"agree": 1, "disagree": 0}}, "all methods": {"on_each_member's_sign": {"agree": 0, "disagree": 2}, "on_each_pair's_order": {"agree": 0, "disagree": 1}}, "HSE06-D3(BJ) against r²SCAN+rVV10": {"on_each_member's_sign": {"agree": 2, "disagree": 0}, "on_each_pair's_order": {"agree": 1, "disagree": 0}, "mean_difference": -0.1, "mean_absolute_difference_as_percent_of_the_mean_size": 10.8, "mean_absolute_difference_in_changes_between_members_as_percent_of_their_mean_size": 0.0}, "rev-vdW-DF2 against r²SCAN+rVV10": {"on_each_member's_sign": {"agree": 2, "disagree": 0}, "on_each_pair's_order": {"agree": 1, "disagree": 0}, "mean_difference": 0.17, "mean_absolute_difference_as_percent_of_the_mean_size": 18.3, "mean_absolute_difference_in_changes_between_members_as_percent_of_their_mean_size": 33.3}, "RPBE against r²SCAN+rVV10": {"on_each_member's_sign": {"agree": 0, "disagree": 2}, "on_each_pair's_order": {"agree": 0, "disagree": 1}, "mean_difference": 1.26, "mean_absolute_difference_as_percent_of_the_mean_size": 135.5, "mean_absolute_difference_in_changes_between_members_as_percent_of_their_mean_size": 144.4}, "ωB97M-V on a cluster against r²SCAN+rVV10": {"on_each_member's_sign": {"agree": 2, "disagree": 0}, "on_each_pair's_order": {"agree": 1, "disagree": 0}, "mean_difference": 0.005, "mean_absolute_difference_as_percent_of_the_mean_size": 1.6, "mean_absolute_difference_in_changes_between_members_as_percent_of_their_mean_size": 16.7}}}, {"quantity": "the reaction energy, in eV", "methods_and_checks": ["Plane-wave PAW DFT on slabs in the DFT code, with no zero-point terms. A learned potential proposed the structures, r²SCAN+rVV10 converged them, and any other method is a single point on those. This sort of step missed our check against measurements. Against 3 measured activation energies of hydrides' and HCl's sticking on Si(001) and Ge(001), with zero-point terms added and the lowest of our mechanisms for each, r²SCAN+rVV10 was off by 0.33 eV on average (98% of their mean size), and too low in each. On the same structures the error was 0.26 eV (77%) in HSE06-D3(BJ), 0.21 eV (62%) in rev-vdW-DF2, 0.19 eV (57%) in RPBE. An apparent activation energy of sticking is only a rough measure of the saddle's energy from the gas. RPBE has no dispersion term, so can put a state that dispersion binds, as it does a large adsorbed molecule, far too high. The methods' agreement is therefore also counted without it. A value “on a cluster” is a hybrid's on the slab, corrected to the named method on a cluster that is cut from it, and so isn't independent of that hybrid's."], "members": [{"member": "(001)-2×1, at the two atoms of one dimer (bare Ge and bare Ge)", "r²SCAN+rVV10": -2.5, "HSE06-D3(BJ)": -2.69, "rev-vdW-DF2": -2.11, "RPBE": -1.01, "ωB97M-V on a cluster": -2.63}, {"member": "(110), at two bonded surface atoms (bare Ge and bare Ge)", "note": "Its own record lists a doubt.", "r²SCAN+rVV10": -2.41, "HSE06-D3(BJ)": -2.57, "rev-vdW-DF2": -1.98, "RPBE": -0.86}], "agreement": {"margin": 0.03, "all methods but RPBE and ωB97M-V on a cluster": {"on_each_member's_sign": {"agree": 2, "disagree": 0}, "on_each_pair's_order": {"agree": 1, "disagree": 0}}, "all methods": {"on_each_member's_sign": {"agree": 2, "disagree": 0}, "on_each_pair's_order": {"agree": 1, "disagree": 0}}, "HSE06-D3(BJ) against r²SCAN+rVV10": {"on_each_member's_sign": {"agree": 2, "disagree": 0}, "on_each_pair's_order": {"agree": 1, "disagree": 0}, "mean_difference": -0.175, "mean_absolute_difference_as_percent_of_the_mean_size": 7.1, "mean_absolute_difference_in_changes_between_members_as_percent_of_their_mean_size": 33.3}, "rev-vdW-DF2 against r²SCAN+rVV10": {"on_each_member's_sign": {"agree": 2, "disagree": 0}, "on_each_pair's_order": {"agree": 1, "disagree": 0}, "mean_difference": 0.41, "mean_absolute_difference_as_percent_of_the_mean_size": 16.7, "mean_absolute_difference_in_changes_between_members_as_percent_of_their_mean_size": 44.4}, "RPBE against r²SCAN+rVV10": {"on_each_member's_sign": {"agree": 2, "disagree": 0}, "on_each_pair's_order": {"agree": 1, "disagree": 0}, "mean_difference": 1.52, "mean_absolute_difference_as_percent_of_the_mean_size": 61.9, "mean_absolute_difference_in_changes_between_members_as_percent_of_their_mean_size": 66.7}}}]}